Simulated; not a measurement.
{"formula": "C11H14Cl3NO3", "space_group": "P2_1", "property": "effective masses", "method": {"name": "r²SCAN+rVV10 without spin–orbit coupling or phonons, as the bare bands' conductivity masses, averaged over each edge's carriers at 300 K", "program": "The DFT code and BoltzTraP2 26.3.1"}, "notes": ["A carrier's mass is the harmonic mean over directions.", "The distance to the next band is the least at one k-point, among the states within 0.1 eV of the edge.", "A density-of-states mass gives the effective density of states at 300 K, and can lie under the conductivity mass where a band isn't parabolic.", "Coordinates of k are in the reciprocal axes of the conventional cell.", "The remaining notes are on the crystal's structure and ground state.", "In a crystal of molecules, the gap in r²SCAN+rVV10 was typically 35 to 45% narrower than by G₀W₀ in our tests."], "values": {"electron_mass_mₑ": 7.8, "electron_masses_by_direction_mₑ": {"along b": 4.0, "along [101]": 8.7, "at 19° from [10−1]": 43}, "electron_density_of_states_mass_mₑ": 5.2, "effective_density_of_conduction_states_at_300_K_per_cm3": 2.9e+20, "conduction_bottom_at": "zone-boundary point k = (0.5, 0, −0.5)", "distance_to_the_next_conduction_band_eV": 0.03, "hole_mass_mₑ": 15, "hole_masses_by_direction_mₑ": {"at 13° from the normal to the ab plane": 9.4, "at 13° from a": 21, "along b": 21}, "hole_density_of_states_mass_mₑ": 8.0, "effective_density_of_valence_states_at_300_K_per_cm3": 5.7e+20, "valence_top_at": "zone-boundary point k = (0.5, 0, −0.5)", "distance_to_the_next_valence_band_eV": 0.0}, "structure": {"cell": {"a": 8.826, "b": 6.64, "c": 12.205, "beta": 101.98}, "sites": [["C", "2a", 0.0253, 0, 0.3497], ["C", "2a", 0.0515, 0.8131, 0.3048], ["C", "2a", 0.0554, 0.2372, 0.8], ["C", "2a", 0.1246, 0.0729, 0.4453], ["C", "2a", 0.1326, 0.0369, 0.7863], ["C", "2a", 0.1802, 0.7004, 0.3566], ["C", "2a", 0.2539, 0.961, 0.4951], ["C", "2a", 0.2489, 0.2101, 0.1417], ["C", "2a", 0.282, 0.7755, 0.4501], ["C", "2a", 0.3697, 0.1344, 0.2446], ["C", "2a", 0.4963, 0, 0.2117], ["H", "2a", 0.0431, 0.1825, 0.9679], ["H", "2a", 0.0741, 0.5885, 0.6902], ["H", "2a", 0.0458, 0.9192, 0.761], ["H", "2a", 0.0937, 0.8468, 0.1006], ["H", "2a", 0.1012, 0.2178, 0.4796], ["H", "2a", 0.1108, 0.597, 0.1232], ["H", "2a", 0.1437, 0.3514, 0.8292], ["H", "2a", 0.2035, 0.5548, 0.323], ["H", "2a", 0.202, 0.0483, 0.7225], ["H", "2a", 0.2085, -0.0077, 0.865], ["H", "2a", 0.3343, 1.0173, 0.5681], ["H", "2a", 0.3108, 0.0394, 0.2959], ["H", "2a", 0.384, 0.6906, 0.4881], ["H", "2a", 0.4123, 0.4131, 0.2563], ["O", "2a", 0.1604, 0.0844, 0.0837], ["O", "2a", 0.2474, 0.396, 0.1263], ["O", "2a", 0.4389, 0.2986, 0.3067], ["N", "2a", 0.033, 0.7152, 0.1081], ["Cl", "2a", 0.3637, 0.4399, 0.6642], ["Cl", "2a", 0.4204, 0.7683, 0.1517], ["Cl", "2a", 0.4109, 0.63, 0.884]], "relaxed_in": "r²SCAN+rVV10", "starting_structure": "a measured one from the Crystallography Open Database"}, "ground_state": {"method": "r²SCAN+rVV10", "program": "dft", "energy_above_hull_meV_per_atom": 234, "magnetic_order": "none"}, "notes_on_the_results": {"notes": ["The remaining notes are on the crystal's structure and ground state.", "Its volume ends 6% smaller than in the measured structure from which it began. The calculation leaves out thermal and zero-point expansion."], "on_the_method": {"known_error": "We have no test on crystals of molecules or on bands as narrow as its electrons' and holes', whose masses depend strongly on the functional, and whose real carriers often hop as small polarons."}}, "run_times": {"this_property": ["r²SCAN+rVV10 single point with band energies, 4 runs (64 atoms, 18 k-points): from 13 s (bands at 28 k-points) to 3.3 min (bands at 320 k-points) on 16 vCPUs, summing to 8.2 min.", "BoltzTraP2, band interpolation and Boltzmann transport (64 atoms, 9 bands, 157 irreducible k-points): 3 s on 4 vCPUs (AMD EPYC).", "Together these used 2.2 vCPU-hours."]}}